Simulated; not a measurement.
{"formula": "MoP4O12", "space_group": "C2/c", "property": "band gap and magnetic moments under pressure", "method": {"name": "r²SCAN+U (U = 2.7 eV on Mo), from cells of slightly less and more volume with the shape and atoms relaxed, at 0 K", "program": "dft", "known_error": "In our tests of r²SCAN on nine mostly stiff crystals without moments, the gap's dE/d ln V was on average 1.0 eV from the measured one and its dE/dP 7 meV per GPa, though a soft crystal's error per GPa can be many times that, and those tests say nothing of a magnet's slopes."}, "notes": ["The remaining notes are on the crystal's structure and ground state.", "The gap in r²SCAN+U may be too narrow, but a U on Mo or W can also open a gap in a crystal that is really a metal.", "r²SCAN+U can choose the wrong magnetic order, or give one to a crystal that really has none."], "caution": "Some of these results are doubtful; see the notes after them.", "structure": {"cell": {"a": 11.911, "b": 8.335, "c": 9.956, "beta": 117.98}, "sites": [["Mo", "4c", 0.25, 0.25, 0], ["P", "8f", -0.0128, 0.2381, 0.0252], ["P", "8f", 0.1805, 0.0024, 0.6993], ["O", "8f", 0.0369, 0.3804, 0.4099], ["O", "8f", 0.0533, 0.0947, 0.1499], ["O", "8f", 0.0658, 0.2451, 0.9391], ["O", "8f", 0.1435, 0.1503, 0.5875], ["O", "8f", 0.2229, 0.0611, 0.8586], ["O", "8f", 0.2248, 0.4025, 0.8224]], "relaxed_in": "r²SCAN+U (U = 2.7 eV on Mo)", "starting_structure": "a calculated one from the Materials Project"}, "values": {"gap_slope_with_pressure_meV_per_GPa": 20.0, "gap_slope_with_log_volume_eV": -0.7, "least_direct_gap_slope_with_log_volume_eV": -0.81, "log_moment_slope_with_log_volume": 0.09, "hydrostatic_bulk_modulus_GPa": 35.3}, "ground_state": {"method": "r²SCAN+U", "program": "dft", "energy_above_hull_meV_per_atom": 33, "band_gap_eV": 1.89, "magnetic_order": "antiferromagnetic"}, "notes_on_the_results": {"notes": ["With 2% less and more volume (steps of 0.02 in ln V), and the shape and atoms relaxed, in the same magnetic order, the pressure changes by +0.75 and −0.66 GPa, which is a bulk modulus of 35.3 GPa. Each 1% of volume changes a by 0.64%, b by 0.04% and c by 0.19%, and the angles too.", "The r²SCAN+U gap changes by +14 meV when squeezed and by −14 meV when stretched, so dE/d ln V is −0.70 eV and dE/dP is 20.0 meV per GPa.", "The least direct gap changes by +16 meV when squeezed and by −16 meV when stretched, so its dE/d ln V is −0.81 eV and its dE/dP is 23.0 meV per GPa.", "The integral of the spin density's size, which is 0.13 μB per atom, changes by −0.18% when squeezed and by +0.19% when stretched, so d ln m/d ln V is 0.09.", "A slope of under 1 eV in the volume is within the method's error, so even its sign is unsure.", "The remaining notes are on the crystal's structure and ground state.", "Another structure of this formula, one from the Materials Project in space group C2/c too but with its atoms arranged differently, lies 23 meV per atom below the crystal."]}, "run_times": {"this_property": ["r²SCAN+U relaxation in a fixed cell, 7 runs (34 atoms, 100 k-points, spin-polarised): from 61 s (4 steps) to 5.7 min (6 steps) on 16 vCPUs, summing to 26 min.", "r²SCAN+U single point with band energies, 3 runs (34 atoms, 100 k-points, bands at 54 k-points, spin-polarised): 83 s to 1.8 min each on 16 vCPUs (Intel Xeon), summing to 4.7 min.", "Together these used 8.1 vCPU-hours."]}}